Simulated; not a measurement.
{"formula": "K3InNp2O9", "space_group": "P-3m1", "property": "orbital make-up of the electronic states", "method": {"name": "r²SCAN+U (U = 1 eV on Np), with Löwdin's projections of the states", "program": "dft", "known_error": "We haven't tested it with a U on an f shell, and without a U another choice of orbitals often changes a share by 10 to 60% of itself, and typically moves a centre by 0.1 eV, or by 0.3 for an early metal's d and 0.7 for a metal's p."}, "notes": ["The DFT code projects the states on free atoms' orbitals, made orthogonal by Löwdin's method, and our own script averages over energy, so counts and shares are approximate.", "A shell's centre is the mean energy of the middle 80% of its filled states, over all its element's atoms, and its marks are the means around their 10% and 90% points. Its count includes its share of the bonds, so a formally empty shell has one too.", "What a shell has below the lowest energy that is counted, as in the 2s bands of N, O and F, is left out, so its count can be short.", "Energies are from the valence-band top, and states are counted down to −12 eV, or −17 for K 3p and In 5s. A shell may have gaps between its marks, so its centre is a mean and needn't be a level. Weight in a distant band can pull a mark far out, and the centre too.", "The U lowers the filled states of the shell that it acts on and raises the empty ones, so these figures depend on its size.", "In reality the 5f states of Np are much changed by spin–orbit coupling and by correlation, which are left out, so their figures are only a rough guide.", "The shares of the highest filled and the lowest empty state are means over any states that are degenerate with them. Those within 0.3 eV can differ, since a flatter band nearby can outweigh that state.", "The rest of the states lies in shells that aren't named, such as most elements' outer s, or in no orbital, as between the atoms. Most metals' empty p shells aren't projected on, so their neighbours' counts and shares take in part of that weight.", "The d shell of Np is wide enough to take in part of the neighbours' states, so its weight in the filled states can be too high.", "These states are calculated without spin–orbit coupling, which would split In 5p.", "The remaining notes are on the crystal's structure and ground state.", "The ground state's moments on neptunium are the spins alone, without the orbital moments that spin–orbit coupling brings. The real moments on neptunium, and their order, may be quite different, or they may vanish.", "With spin–orbit coupling a gap in r²SCAN+U is usually too narrow, so it needn't be nearer the real one than the gap without.", "r²SCAN+U can choose the wrong magnetic order, or give one to a crystal that really has none."], "caution": "The crystal's structure or ground state is in some doubt; see the notes after the results.", "structure": {"cell": {"a": 5.935, "c": 7.291}, "sites": [["K", "1a", 0, 0, 0], ["K", "2d", "1/3", "2/3", 0.3405], ["In", "1b", 0, 0, 0.5], ["Np", "2d", "1/3", "2/3", 0.8278], ["O", "3e", 0.5, 0, 0], ["O", "6i", 0.1716, 0.8284, 0.6728]], "relaxed_in": "r²SCAN+U (U = 1 eV on Np)", "starting_structure": "a calculated one from the Alexandria database"}, "values": {"filled_shells": {"K 3p": {"electrons_per_atom": 6.0, "centre_eV": -11.54, "lower_mark_eV": -11.6, "upper_mark_eV": -11.5}, "In 5s": {"electrons_per_atom": 0.6, "centre_eV": -5.45, "lower_mark_eV": -13.6, "upper_mark_eV": -2.7}, "In 5p": {"electrons_per_atom": 0.7, "centre_eV": -3.13, "lower_mark_eV": -4.5, "upper_mark_eV": -1.4}, "Np 6d": {"electrons_per_atom": 1.7, "centre_eV": -3.02, "lower_mark_eV": -4.7, "upper_mark_eV": -2.0}, "Np 5f": {"electrons_per_atom": 3.5, "centre_eV": -1.46, "lower_mark_eV": -2.9, "upper_mark_eV": -0.4}, "O 2p": {"electrons_per_atom": 4.7, "centre_eV": -1.91, "lower_mark_eV": -3.7, "upper_mark_eV": -0.4}}, "shares_within_0.3_eV_of_the_valence_band_top_percent": {"O 2p": 86, "Np 5f": 7, "the rest": 6}, "shares_within_0.3_eV_of_the_conduction_band_bottom_percent": {"Np 5f": 85, "O 2p": 8, "Np 6d": 2, "In 5s": 1, "the rest": 3}, "shares_of_the_highest_filled_state_percent": {"O 2p": 86, "Np 5f": 7, "the rest": 7}, "shares_of_the_lowest_empty_state_percent": {"Np 5f": 81, "In 5s": 5, "O 2p": 5, "Np 6d": 2, "the rest": 7}}, "ground_state": {"method": "r²SCAN+U", "program": "dft", "energy_above_hull_meV_per_atom": 22, "magnetic_order": "antiferromagnetic"}, "notes_on_the_results": {"notes": ["The highest energy at which K 3p holds most of the states is −11.42 eV, and the next band begins 5.95 eV above that.", "The remaining notes are on the crystal's structure and ground state.", "The electrons with a U may settle in several states, and this is the lowest that a search found in this cell."]}, "run_times": {"this_property": ["r²SCAN+U single point with density of states (15 atoms, 100 k-points, 968-point k-mesh for the density of states, spin-polarised): 85 s on 16 vCPUs (Intel Xeon)."]}}